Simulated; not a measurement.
{"title": "Selective deposition: the packing of a layer of Hacac [acetylacetone (enol)] on bare cubic TaN(100), distorted", "series": [{"series": "Selective deposition: a layer of Hacac [acetylacetone (enol)] on each surface", "what_changes": "the surface"}, {"series": "Selective deposition: a layer of each inhibitor on bare cubic TaN(100), distorted", "what_changes": "the inhibitor"}], "layer": "a layer of whole Hacac molecules", "equation": "Hacac → Hacac*", "notation": "A star marks what is bound to the surface.", "method": {"slab": "The slab was cut from the bulk crystal, with 3 atomic layers. The lowest is held at the bulk's places. The best arrangements from annealing with the learned potential PET-MAD-S were at most 0.01 eV lower in DFT. For this record DFT relaxed all but the 32 held atoms of the slab's 96 (Ta₄₈N₄₈), in a periodic cell of 12.41 by 12.41 Å at 90° (1.54 nm²) that is 25 Å high.", "dft": "Plane-wave PAW DFT, with a cutoff of 540 eV (around which the plane waves fade out), a 3×3 mesh of k-points centred on Γ, Gaussian smearing of 0.2 eV and a dipole correction. Each gas is one molecule in a box, at the same cutoff. Structures were converged on r²SCAN+rVV10's own forces, nearly always to 0.04 eV/Å, and to 0.1 unless a doubt says otherwise, by our optimiser, in which a learned potential only chooses the next point. Each energy is then a single point with a search for lower electronic states, magnetic ones included. The values in optB88-vdW, rev-vdW-DF2 and RPBE are such single points on r²SCAN+rVV10's structures, and not those methods' own minima or saddles. RPBE has no dispersion term, so can put a state that dispersion binds, as it does a large adsorbed molecule, far too high.", "form": "Its form is the adsorbed molecule's, with no further reaction. Our rule on r²SCAN+rVV10's rates picked it as the likeliest to last, of the forms that were calculated.", "search": "Molecules were added one at a time, from 501 starts in all, which the potential PET-MAD (PET-MAD-S 1.6, learned from r²SCAN without spin), with D3(BJ) added, relaxed and ranked. The molecules could change their sites, and evenly spaced starts were tried too. That potential would flatten this face, so its forces on the face's atoms were shifted to vanish at DFT's structure. The best were also annealed from 450 K with a second learned potential. At each listed coverage DFT took a few steps from the best few of each search, and relaxed the lowest. A lower packing may exist."}, "known_errors": ["This method's transition states missed our check against measurements: r²SCAN+rVV10 put 18 of 19, mostly of small molecules on silicon and metals, lower against the gas than experiments do, and was off by 0.38 eV on average (76% of their mean size, or 3.7 decades in a rate at 250 °C), and rev-vdW-DF2 by 0.30 eV (59%). A second check judged r²SCAN+rVV10's mean errors by pass marks that we fixed beforehand. Its measurements are mostly of small molecules, and its desorptions mostly of weakly bound ones, near 200 K. The 55 free-energy barriers to desorption from metals were 22% off, mostly too high, which passes, but is no better than guessing one value for all (rev-vdW-DF2 was 30% off, mostly too low, and misses). Without Au and Ag r²SCAN+rVV10's error is 32%, which would miss. The 31 on bare oxides and graphite were 18% off, which passes (rev-vdW-DF2 was 29% off, and misses). The 20 prefactors of desorption were 1.5 decades off, mostly too high, which only just passes, but is no better than guessing one value for all. The 16 free-energy barriers to a first reaction on metals were 26% off, mostly too low, which misses (rev-vdW-DF2 was 26% off, mostly too low, and misses). The 14 free-energy barriers to a layer's decomposition on metals were 51% off, mostly too high, which misses, and is no better than guessing one value for all (rev-vdW-DF2 was 50% off, and misses). The worst was four times too high, in a perfect layer that left its fragments no free site, and 3 more layers gave no value. The 10 chances that a precursor reacts at a collision were 4.2 decades off, too high in 8, which misses, and is no better than guessing one value for all (rev-vdW-DF2 was 4.0 decades off, too high in 8, and misses). About half of those references are our estimates from the dose that saturates a face, whereas the calculation is for its best site. The 12 chances that H₂ or CH₄ reacts at a collision with a metal were 1.6 decades off, too high in 12, which passes (rev-vdW-DF2 was 1.0 decades off, too high in 10, and passes). The 43 full layers' densities were 27% off, which misses. On metals the outcome was right for 42 of 43 molecules that react on heating, and 18 of 27 that leave whole, which misses. Another 5 of its slowest cases hadn't ended. No rate was checked for a precursor of Mo, Ru or Hf, on a native oxide, or for any precursor on a layer.", "Of 30 random early layers that were searched again, twice as hard and from another seed, 28 (nine on conductors) were compared in r²SCAN+rVV10, as the other two had since been given another form. The full layer's count changed in 10 (36%), by one molecule in seven and by two in three, so its density is rough. At the same coverage the mean energy of adding moved by 0.05 eV on average (4% of its mean size), either way. The first molecule's moved by over 0.1 eV in five, and by 0.69 eV (32%) at most.", "Real cubic TaN has vacancies. This perfect, thin slab distorts, which lifts one top N in four and lowers the energy by about 0.17 eV for each top Ta. That pattern is this cell's, not a measured one, and an adsorbate can change it.", "Every molecule takes one form, that of the first on the clean face, and counts only if it lies about as close to the face as that. Later reactions, such as further bonds to the face or cross-links, are left out, as are the barriers to adding each molecule. The cell holds a whole number of molecules, so the density comes in steps of 0.65 per nm². A real layer has disorder and gaps that so small a cell can't show.", "Energies are electronic ones, extrapolated to no smearing, with no zero-point, thermal or entropy terms and no spin–orbit coupling. They hold for this slab and coverage, and the slab's size wasn't varied for this case.", "These are calculated steps on ideal slabs, and no forecast of whether or where a film grows, even where the methods agree. A rule that we built on such steps called 22 of 50 published cases of selective deposition rightly (44%), where always saying “no selectivity” gets 25.", "The TaN(100) slab isn't in its lowest form. The values here count from the slab as it was prepared, unless they say otherwise. We didn't test whether a state has taken a lower form.", "Our TaN(100) has only three planes, which may be too few. "], "doubts": ["Some of these results are doubtful; see the notes after them."], "coverages": {"about": "An energy of adding is the equation's, for each molecule that was added since the row before, and is negative where that is favourable. Heights are those of each molecule's top atom above the clean face's four highest heavy atoms. The hidden share and the widest opening (a circle's diameter) are of the molecules' van der Waals spheres, seen from straight above. The spacing is the mean distance to the nearest molecule's foot. Charges are Bader's, for each molecule's largest fragment. All but the energies are r²SCAN+rVV10's.", "in_order": [{"molecules": 0, "per_nm2": 0.0, "dipole_e_Å": 0.33, "cell's_moment_muB": 0.1, "work_function_eV": 3.34}, {"molecules": 1, "per_nm2": 0.6, "energy_of_adding_eV": {"r²SCAN+rVV10": -3.47, "rev-vdW-DF2": -3.03, "optB88-vdW": -3.16, "RPBE": -1.15}, "bonds_to_the_face": {"O–Ta": {"for_each_molecule": 2.0, "mean_Å": 2.16}, "C–Ta": {"for_each_molecule": 2.0, "mean_Å": 2.53}}, "heights_Å": [3.6], "spacing_Å": 12.4, "hidden_share": 0.25, "widest_opening_Å": 10.1, "charge_e": -1.19, "dipole_e_Å": 0.47, "cell's_moment_muB": 0.2, "work_function_eV": 3.22}, {"molecules": 2, "per_nm2": 1.3, "bonds_to_the_face": {"O–Ta": {"for_each_molecule": 2.0, "mean_Å": 2.17}, "C–Ta": {"for_each_molecule": 2.0, "mean_Å": 2.52}}, "heights_Å": [3.6, 3.6], "spacing_Å": 6.2, "hidden_share": 0.5, "widest_opening_Å": 5.5, "charge_e": -1.18, "dipole_e_Å": 0.34, "cell's_moment_muB": 0.1, "work_function_eV": 3.19}, {"molecules": 3, "per_nm2": 1.9, "bonds_to_the_face": {"O–Ta": {"for_each_molecule": 2.0, "mean_Å": 2.14}, "C–Ta": {"for_each_molecule": 1.0, "mean_Å": 2.31}}, "heights_Å": [3.6, 3.6, 3.6], "spacing_Å": 5.6, "hidden_share": 0.73, "widest_opening_Å": 3.8, "charge_e": -1.16, "dipole_e_Å": 0.35, "cell's_moment_muB": 0.8, "work_function_eV": 3.13}, {"molecules": 4, "per_nm2": 2.6, "is": "the full layer", "bonds_to_the_face": {"O–Ta": {"for_each_molecule": 2.0, "mean_Å": 2.12}, "C–Ta": {"for_each_molecule": 1.2, "mean_Å": 2.37}}, "heights_Å": [3.6, 3.6, 4.6, 4.7], "spacing_Å": 4.9, "hidden_share": 0.87, "widest_opening_Å": 1.7, "charge_e": -1.17, "dipole_e_Å": 0.26, "cell's_moment_muB": 0.2, "work_function_eV": 3.16}, {"molecules": 5, "per_nm2": 3.2, "is": "one more than the full layer", "bonds_to_the_face": {"C–Ta": {"for_each_molecule": 1.0, "mean_Å": 2.47}, "O–Ta": {"for_each_molecule": 1.8, "mean_Å": 2.09}}, "formulas_after_protons_moved": {"C₅H₈O₂": 4, "C₅H₇O₂": 1}, "heights_Å": [3.6, 4.6, 4.6, 4.7, 6.0], "spacing_Å": 3.8, "hidden_share": 0.94, "widest_opening_Å": 1.4, "charge_e": -0.97, "protons_on_the_face": {"N–H": 1}, "dipole_e_Å": 0.69, "cell's_moment_muB": 1.4, "work_function_eV": 2.68}]}, "full_layer": {"criterion": "By our own criterion the layer is full once further molecules would each gain over 1.5 eV less than the first, on average. That is, roughly and within bounds of our own, how much more weakly a molecule could bind and still be taken up and stay at 200 °C.", "molecules": 4, "per_nm2": 2.6, "count_by_each_method_among_the_listed_coverages": {"r²SCAN+rVV10": 4, "rev-vdW-DF2": 4, "optB88-vdW": 4, "RPBE": 4}}, "values": [{"quantity": "the energy of adding the first molecule", "eV": {"r²SCAN+rVV10": -3.47, "rev-vdW-DF2": -3.03, "optB88-vdW": -3.16, "RPBE": -1.15}, "agreement": "The slab's 3 methods with dispersion agree on the sign, and span 0.44 eV, or 13% of r²SCAN+rVV10's value. RPBE, without dispersion, has the same sign as r²SCAN+rVV10."}, {"quantity": "the mean energy of adding a molecule, up to the full layer", "eV": {"r²SCAN+rVV10": -3.28, "rev-vdW-DF2": -2.83, "optB88-vdW": -3.06, "RPBE": -0.88}, "agreement": "The slab's 3 methods with dispersion agree on the sign, and span 0.45 eV, or 14% of r²SCAN+rVV10's value. RPBE, without dispersion, has the same sign as r²SCAN+rVV10."}], "desorption": {"about": "Rates are by transition-state theory, from each named method's energies on r²SCAN+rVV10's structures, with a value for each temperature. The spread is the range of the methods' logarithms. rev-vdW-DF2 and optB88-vdW are close kin, so their agreement shows little. Gases are ideal, with their translation, rigid rotation, symmetry number and spin. Calculated vibrations are r²SCAN+rVV10's harmonic ones, of the whole molecule and of the surface's light atoms that it engages. A small imaginary one counts as real, and any under 50 cm⁻¹ is raised to that. Every site is taken to cover 0.2 nm², to match the calculated one, to ignore its neighbours and to trap each molecule that strikes it while it's empty. Desorption follows from that by detailed balance. “At once” marks a constant over kT/h, about 10¹³ s⁻¹, where this theory fails and no spread is given. Tunnelling, other conformers and a weakly bound molecule's free gliding are left out, so the spread isn't the whole error. These are single steps on an ideal face, and not rates of growth. The rates below, of a molecule alone and from the full layer, both take the vibrations of a lone molecule on the clean face.", "celsius": [150, 250, 350, 450], "log10_per_second_alone": {"r²SCAN+rVV10": [-20.4, -12.6, -7.4, -3.6], "rev-vdW-DF2": [-15.1, -8.4, -3.8, -0.5], "optB88-vdW": [-16.7, -9.6, -4.8, -1.4], "spread": [5.3, 4.2, 3.6, 3.1]}}, "notes": ["In optB88-vdW the atoms' moments differ much from r²SCAN+rVV10's in the clean slab, the cell with 1 molecule, the cell with 2 molecules, the cell with 3 molecules, the cell with 4 molecules, the cell with 5 molecules and the layer with a hole.", "In rev-vdW-DF2 the atoms' moments differ much from r²SCAN+rVV10's in the clean slab, the cell with 1 molecule, the cell with 2 molecules, the cell with 3 molecules, the cell with 4 molecules, the cell with 5 molecules and the layer with a hole.", "In RPBE the atoms' moments differ much from r²SCAN+rVV10's in the clean slab, the cell with 1 molecule, the cell with 2 molecules, the cell with 3 molecules and the layer with a hole."], "structure": {"about": "The full layer as r²SCAN+rVV10 relaxed it, in Å, without the hydrogens on carbon. The vacuum lies along +z.", "cell_in_the_plane": [[12.41, 0.0], [0.0, 12.41]], "molecules": ["C 8.64 2.64 13.46; C 9.10 1.41 12.75; O 10.39 1.38 12.38; C 8.25 0.34 12.67; C 8.55 -1.09 12.41; C 8.03 -1.91 13.57; O 10.07 -1.31 12.36; H 10.46 -0.44 12.61", "C 3.48 9.67 13.53; C 3.17 10.95 12.81; O 1.91 11.05 12.36; C 4.07 11.99 12.77; C 3.84 13.43 12.43; C 4.38 14.30 13.56; O 2.33 13.69 12.37; H 1.92 12.85 12.66", "C 10.90 4.53 14.76; C 11.61 4.82 13.47; O 10.86 4.70 12.39; C 12.92 5.17 13.53; C 13.93 5.47 12.52; C 15.28 5.34 13.19; O 13.85 7.16 12.33; H 12.96 7.37 12.68", "C 10.91 8.08 14.64; C 10.13 7.66 13.42; O 10.85 7.75 12.32; C 8.84 7.28 13.55; C 7.76 6.94 12.58; C 6.45 7.10 13.33; O 7.85 5.34 12.38; H 8.77 5.16 12.65"], "atoms_of_the_face_that_they_are_bonded_to": "Ta 4.66 1.51 10.33; Ta 7.65 4.74 10.29; Ta 7.66 7.65 10.39; Ta 7.74 10.87 10.33; Ta 7.70 1.44 10.29; Ta 10.94 4.56 10.38; Ta 10.86 7.83 10.33; Ta 10.82 10.79 10.27; Ta 10.93 1.60 10.35; Ta 1.46 4.71 10.36; Ta 1.46 7.72 10.27; Ta 1.48 10.87 10.34; Ta 1.57 1.55 10.29"}, "notes_on_the_results": {"doubts": ["The program warned of the clean slab (uncompensated moments).", "The single point of the cell with 1 molecule lies 0.05 eV below its relaxation's last energy, so the two are in unlike electronic states.", "The single point of the cell with 5 molecules lies 0.10 eV below its relaxation's last energy, so the two are in unlike electronic states.", "In the layer with a hole other bonds changed as DFT relaxed it (1 C–O parted), which its energy includes."]}, "run_times": ["search for a layer's packing with the learned potential PET-MAD and D3(BJ), 6 runs (111 to 186 atoms): 412 to 1,161 s each on 32 vCPUs (AMD EPYC).", "r²SCAN+rVV10 relaxation, with the learned potential PET-MAD choosing the steps, 6 runs (96 to 171 atoms): 191 to 2,511 s each on 16 vCPUs (AMD EPYC, Intel Xeon).", "r²SCAN+rVV10 single point, with a search for lower electronic states, 9 runs (96 to 171 atoms): 3,349 to 4,950 s each on 32 vCPUs (AMD EPYC, Intel Xeon).", "anneals by molecular dynamics, and relaxations with a learned potential, and not DFT, 5 runs (111 to 171 atoms): 161 to 163 s each on one shared H100.", "r²SCAN+rVV10 start of a relaxation, with the learned potential PET-MAD choosing the steps, 19 runs (111 to 171 atoms): 591 to 2,246 s each on 16 vCPUs (AMD EPYC, Intel Xeon).", "r²SCAN+rVV10 relaxation of a molecule in the DFT code, with the learned potential PET-MAD choosing the steps (15 atoms): 35 s on 8 vCPUs (AMD EPYC).", "r²SCAN+rVV10 single point of a molecule in the DFT code, with a search for lower electronic states (15 atoms): 32 s on 8 vCPUs (AMD EPYC).", "search for a layer's weakest molecule with the learned potential PET-MAD and D3(BJ) (156 atoms): 91 s on 16 vCPUs (AMD EPYC).", "rev-vdW-DF2 single point, with a search for lower electronic states, 7 runs (96 to 171 atoms): 403 to 1,736 s each on 32 vCPUs (AMD EPYC, Intel Xeon).", "optB88-vdW single point, with a search for lower electronic states, 7 runs (96 to 171 atoms): 460 to 2,670 s each on 32 vCPUs (AMD EPYC, Intel Xeon).", "RPBE single point, with a search for lower electronic states, 7 runs (96 to 171 atoms): 573 to 4,046 s each on 32 vCPUs (AMD EPYC, Intel Xeon).", "rev-vdW-DF2 single point of a molecule in the DFT code, with a search for lower electronic states (15 atoms): 20 s on 8 vCPUs (AMD EPYC).", "optB88-vdW single point of a molecule in the DFT code, with a search for lower electronic states (15 atoms): 18 s on 8 vCPUs (AMD EPYC).", "RPBE single point of a molecule in the DFT code, with a search for lower electronic states (15 atoms): 12 s on 8 vCPUs (AMD EPYC)."]}